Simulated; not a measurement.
{"formula": "Sr3In2O6", "space_group": "I4/mmm", "property": "band gap under pressure", "method": {"name": "r²SCAN, from cells of slightly less and more volume with the shape and atoms relaxed, at 0 K", "program": "dft", "known_error": "In our tests of r²SCAN on nine mostly stiff crystals without moments, the gap's dE/d ln V was on average 1.0 eV from the measured one and its dE/dP 7 meV per GPa, though a soft crystal's error per GPa can be many times that."}, "notes": ["The remaining notes are on the crystal's structure and ground state.", "The gap of an oxide of Zn, Cd, In or tetravalent Sn in r²SCAN is often half the real one."], "structure": {"cell": {"a": 4.12, "c": 20.378}, "sites": [["Sr", "2a", 0, 0, 0], ["Sr", "4e", 0, 0, 0.1828], ["In", "4e", 0, 0, 0.3997], ["O", "4e", 0, 0, 0.2984], ["O", "8g", 0, 0.5, 0.0806]], "relaxed_in": "r²SCAN", "starting_structure": "a calculated one from the Open Quantum Materials Database"}, "values": {"gap_slope_with_pressure_meV_per_GPa": 17.8, "gap_slope_with_log_volume_eV": -1.93, "least_direct_gap_slope_with_log_volume_eV": -2.85, "hydrostatic_bulk_modulus_GPa": 109}, "ground_state": {"method": "r²SCAN", "program": "dft", "energy_above_hull_meV_per_atom": 81, "band_gap_eV": 1.45, "magnetic_order": "none"}, "notes_on_the_results": {"notes": ["With 2% less and more volume (steps of 0.02 in ln V), and the shape and atoms relaxed, the pressure changes by +2.27 and −2.07 GPa, which is a bulk modulus of 109 GPa. Each 1% of volume changes a by 0.29% and c by 0.43%.", "The r²SCAN gap changes by +38 meV when squeezed and by −40 meV when stretched, so dE/d ln V is −1.93 eV and dE/dP is 17.8 meV per GPa.", "The least direct gap changes by +57 meV when squeezed and by −57 meV when stretched, so its dE/d ln V is −2.85 eV and its dE/dP is 26.3 meV per GPa."]}, "run_times": {"this_property": ["r²SCAN relaxation in a fixed cell, 5 runs (11 atoms, 243 k-points): from 6 s (1 step) to 9 s (5 steps) on 16 vCPUs (AMD EPYC), summing to 38 s.", "r²SCAN single point with band energies, 3 runs (11 atoms, 64 k-points, bands at 27 k-points): 8 to 10 s each on 4 vCPUs (AMD EPYC), summing to 26 s.", "Together these used 12 vCPU-minutes."]}}